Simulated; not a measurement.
{"formula": "SrVN2", "space_group": "P2_1/c", "property": "Bader charges", "method": {"name": "r²SCAN, with Bader's analysis of the density", "program": "our DFT code", "known_error": "In our tests on over 100 crystals, our DFT code's and VASP's mean charges of an element differed by 0.01 e in the median, and by about 0.3 e at most, in perchlorates, where our DFT code's match a calculation with all the electrons."}, "notes": ["A Bader charge is not an oxidation state: in a salt it's usually smaller, and in an alloy it also counts how the atoms share the space.", "Our own script averages the atoms' charges, and gives any maximum of the density on a bond between two like atoms of a non-metal or metalloid to those atoms."], "caution": "The crystal's structure or ground state is in some doubt; see the notes after the results.", "values": {"mean_charges_e": {"Sr": 1.5, "V": 1.7, "N": -1.6}, "mean_basin_volumes_Å3": {"Sr": 17.8, "V": 9.1, "N": 16.5}}, "structure": {"cell": {"a": 6.267, "b": 7.343, "c": 5.673, "beta": 113.61}, "sites": [["Sr", "4e", 0.1549, 0.0741, 0.3164], ["V", "4e", 0.38, 0.6438, 0.4295], ["N", "4e", 0.239, 0.7305, 0.1027], ["N", "4e", 0.2898, 0.0972, 0.9217]], "relaxed_in": "r²SCAN", "starting_structure": "a calculated one from the Alexandria database"}, "ground_state": {"method": "r²SCAN", "program": "our DFT code", "energy_above_hull_meV_per_atom": 77, "magnetic_order": "none"}, "notes_on_the_results": {"notes": ["The remaining notes are on the crystal's structure and ground state.", "In r²SCAN, a gap as narrow as this crystal's is often half the real one, or less."]}, "run_times": {"this_property": ["Our DFT code, r²SCAN single point with Bader charges (16 atoms, 180 k-points): 11 s on 16 vCPUs (AMD EPYC)."]}}